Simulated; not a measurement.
{"formula": "CePd2Ga3", "space_group": "P6/mmm", "property": "optical response and colour of a metal", "method": {"name": "r²SCAN", "program": "dft", "known_error": "In our tests on 21 metals, its reflectance near 633 nm missed the measured one by 4 percentage points in the median, but by 19 to 28 in copper, TiN and AuAl₂, and in an earlier test by 38 in VN."}, "notes": ["The spectrum is that of independent particles, without local fields or spin–orbit coupling. The free electrons' damping isn't calculated, but taken as 0.1 eV. The transitions between bands are smeared by 0.1 eV, and their lifetimes, which would smooth peaks and dips, are left out.", "A reflectance is a flat surface's at normal incidence, and the colour is that of its mirror reflection in daylight. They and ε are means over polarisations. The film is free-standing and has that mean ε, and the sunlight is AM1.5G. The sphere is far smaller than the wavelength, and a value for a range is a mean over photon energy. The dip is the lowest clear local minimum from 390 to 750 nm, and its place is only rough.", "The lowest plasmon is taken as the first energy at which ε₁ rises through zero with an ε₂ under 2, or under 5 if that zero is sharp. The strongest peak of energy loss can lie far higher. Over 8 eV ε₁ often grazes zero, so the plasmon can be many eV wide, and another zero could have counted. Its energy hasn't been tested against measurement.", "The remaining notes are on the crystal's structure and ground state.", "r²SCAN leaves the 4f electron of trivalent Ce at the Fermi level, which can make an insulator a metal. A partly filled 4f shell has several states in r²SCAN, and a calculation can end in one that is up to 0.1 eV per atom above the lowest.", "r²SCAN can give a metal moments that are too large, or that the real one lacks, and can choose the wrong order."], "caution": "Some of these results are doubtful; see the notes after them.", "structure": {"cell": {"a": 5.382, "c": 4.29}, "sites": [["Ce", "1a", 0, 0, 0], ["Pd", "2c", "1/3", "2/3", 0], ["Ga", "3g", 0.5, 0, 0.5]], "relaxed_in": "r²SCAN", "starting_structure": "a measured one from the Crystallography Open Database"}, "values": {"unscreened_plasma_energy_of_free_electrons_eV": 4.33, "polarisation_of_plasmon_and_onset": "none, as they are those of the mean ε", "lowest_plasmon_eV": 13.93, "interband_onset_eV": null, "reflectance_percent": {"450 nm": 44, "550 nm": 49, "633 nm": 58, "650 nm": 59}, "permittivity_at_633_nm": {"ε1": -5.3, "ε2": 14}, "dip_in_reflectance": {"wavelength_nm": 420, "reflectance_percent": 38}, "interband_ε2": {"0.5 eV": 67, "0.75 eV": 31, "1 eV": 27, "1.25 eV": 24, "1.5 eV": 21, "2 eV": 13, "3 eV": 10, "5 eV": 9.1}, "plasmonic_quality_−ε1/ε2_at_633_nm": 0.39, "colour_CIELAB": {"L*": 77, "a*": 1, "b*": 7, "C*": 7}, "sunlight_absorbed_by_an_opaque_piece_percent": 39, "daylight_through_a_10_nm_film_percent": 32, "width_of_hyperbolic_range_eV": null, "absorption_of_a_small_sphere_in_water_um2_per_um3": {"400 to 700 nm": 21, "700 to 1350 nm": 5.8}, "mean_interband_ε2_from_800_to_2500_nm": 29}, "ground_state": {"method": "r²SCAN", "program": "dft", "energy_above_hull_meV_per_atom": 13, "magnetic_order": "antiferromagnetic", "kind_of_order_is_decided_in_this_method": false}, "notes_on_the_results": {"notes": ["The free electrons' plasma energy is 4.33 eV (4.3 across c and 4.4 along c). The mean ε₁ first rises through zero at 2.83 eV, but with an ε₂ of 8.9 that is too damped to count as a plasmon. The lowest zero that is sharp, or has little loss, is the plasmon at 13.93 eV.", "Up to 8 eV, the mean ε₂ of the transitions between bands has local peaks of 12 at 3.2 eV and 11 at 4.7 eV. It is already over 1 at 0.3 eV, the lowest energy that is looked at, so no onset is given. A clear window, in which it stays under 1 just above the plasmon, is looked for only where the plasmon lies under 5 eV.", "At 633 nm, depending on the polarisation, it reflects 60% across c and 53% along c, a contrast of 6 points by the unrounded values.", "Between 0.5 and 5 eV, a small sphere of it in water absorbs with its most prominent peak at 2.76 eV, where its cross-section for each volume is 30 μm² per μm³ and ε is −1.6 + 9.2i for the polarisation that absorbs most. By 5 eV that cross-section has risen further, to 57. The sphere's plasmon needs ε₁ near −3.5 and a small ε₂.", "From 3.33 eV to 3.93 eV, ε₁ is negative for one polarisation and positive for another, and that is the widest of several such stretches. But to count as hyperbolic it has to be larger in size than ε₂ in both, and no such range is 0.05 eV wide. Within that stretch it comes nearest at 3.57 eV, where ε is −0.94 + 10i across c and 0.94 + 9.7i along c.", "These are the figures of the magnetic order that is given, and can change much with that order. The plasma energy and colour can be far off if the moments are false. Correlation, which makes the electrons of a narrow f band heavier, is left out, so the real plasma energies are probably lower. Its magnetic order, with its orbitals, has less symmetry than the structure, and so adds to any difference between polarisations. Domains, or warmth, would average that part out. r²SCAN misplaces the f levels of Ce, so the transitions from or to them are unreliable.", "The order of its spins splits polarisations that the structure makes alike, so its contrast between polarisations and any hyperbolic range may owe something to that order, and aren't given as values.", "The remaining notes are on the crystal's structure and ground state.", "The magnetic order is undecided, since the lowest states are too close to rank with confidence."]}, "run_times": {"this_property": ["r²SCAN single point with independent-particle optics (12 atoms, 500 k-points, 108 empty bands, spin-polarised): 73 min on 16 vCPUs (AMD EPYC)."]}}